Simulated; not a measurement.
{"formula": "Ti4Au2Ga5", "space_group": "P2/m", "property": "plasma frequency and Fermi velocity", "method": {"name": "r²SCAN", "program": "The DFT code and BoltzTraP2 26.3.1", "known_error": "In our tests on 28 metals, its plasma frequencies missed the measured ones by 13% in the median and were mostly too high, most of all in the magnets Fe and FeSn, at 1.7 and 2.6 times the measured."}, "notes": ["BoltzTraP2 interpolated the bands from 2328 irreducible k-points. The sums over the Fermi surface are at 300 K, without spin–orbit coupling. The plasma frequency is Drude's, unscreened. All electrons are taken to have one mean free path λ, which isn't calculated. Correlations that make electrons heavier are left out.", "These are the figures of the magnetic order that is given, and can change much with that order."], "caution": "The crystal's structure or ground state is in some doubt; see the notes after the results.", "structure": {"cell": {"a": 6.882, "b": 2.859, "c": 9.095, "beta": 94.63}, "sites": [["Ti", "2m", 0.2051, 0, 0.5549], ["Ti", "2m", 0.3296, 0, 0.1006], ["Au", "2n", 0.4383, 0.5, 0.3556], ["Ga", "1b", 0, 0.5, 0], ["Ga", "2n", 0.0613, 0.5, 0.2985], ["Ga", "2n", 0.3076, 0.5, 0.8382]], "relaxed_in": "r²SCAN", "starting_structure": "a calculated one from the Alexandria database"}, "values": {"plasma_frequency_eV": 2.61, "rms_fermi_velocity_1e5_m_per_s": 3.18, "resistivity_times_mean_free_path_1e-16_ohm_m2": 25.3, "lowest_plasma_frequency_eV": 1.57, "highest_plasma_frequency_eV": 3.77, "resistivity_times_mean_free_path_along_best_axis_1e-16_ohm_m2": 12.9, "resistivity_times_mean_free_path_along_worst_axis_1e-16_ohm_m2": 60.9}, "ground_state": {"method": "r²SCAN", "program": "dft", "energy_above_hull_meV_per_atom": 48, "magnetic_order": "antiferromagnetic"}, "notes_on_the_results": {"notes": ["The plasma frequency is 3.77 eV along b, 1.93 at 18° from [10−1] and 1.57 at 3° from [101], with a root mean square of 2.61. On their own k-mesh, these sums have 0.42 states per eV and atom at the Fermi level.", "The resistivity times λ is 12.9 × 10⁻¹⁶ Ω m² along b, 40.7 at 21° from [10−1] and 60.9 at 5° from [101], with a harmonic mean of 25.3.", "The remaining notes are on the crystal's structure and ground state.", "Only some starts reach its moments, and DFT often gives such a metal moments that the real one lacks, so this one's may not be real."]}, "run_times": {"this_property": ["r²SCAN single point with band energies, 9 runs (11 atoms, 480 k-points, spin-polarised): from 35 s (bands at 116 k-points) to 3.2 min (bands at 850 k-points) on 16 vCPUs, summing to 14 min.", "BoltzTraP2, band interpolation and Boltzmann transport, 4 runs (11 atoms, 12 bands): from 3 s (116 irreducible k-points) to 25 s (2,328 irreducible k-points) on 4 vCPUs (Intel Xeon), summing to 38 s.", "Together these used 3.9 vCPU-hours."]}}